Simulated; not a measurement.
{"series": "Capture at the levels of Sb_B in zinc-blende BAs", "what_changes": "the charge", "about": "These values are gathered from the members' own records, and the series may have further members that aren't given here. A pair of members is compared in the methods that have both. The methods disagree on it if two put it in opposite orders, each by more than any stated margin, and it's otherwise too close to tell if one is within that margin. Signs are counted likewise. A percentage is null where the mean size is within the margin. Agreement between methods doesn't show that they're right.", "quantities": [{"quantity": "the level above the valence band, in eV", "methods_and_checks": ["DFT, in supercells of 120 to 224 sites, with the screened hybrid HSE06, r²SCAN with 1/ε∞ of exact exchange (DD-r²SCAN), the middle-range hybrid HISS and plain r²SCAN. Each has its own band edges and its own curves, along the line between the two charges' minima. A small v is a vacancy. HSE06's levels passed their lab check, missing 55 measured ones, mostly in Si, Ge and GaN, by 0.13 eV on average (10% of the gap), while HISS's and r²SCAN's failed it. HSE06's differences within a host missed by 0.14 eV, nearly their own mean size, its only three in oxides were about 0.4 eV too shallow, and no gate oxide or silicon nitride was checked."], "members": [{"member": "(+2/+1)", "HSE06": 1.02, "DD-r²SCAN": 0.99, "HISS": 1.35, "r²SCAN": 0.64}, {"member": "(+1/0)", "note": "Its own record has further notes.", "HSE06": 1.34, "DD-r²SCAN": 1.35, "HISS": 1.63, "r²SCAN": 1.03}], "agreement": {"margin": 0.03, "all methods": {"on_each_member's_sign": {"disagree": 0}, "on_each_pair's_order": {"disagree": 0}}, "DD-r²SCAN against HSE06": {"on_each_member's_sign": {"disagree": 0}, "on_each_pair's_order": {"disagree": 0}, "mean_difference": -0.01, "mean_absolute_difference_as_percent_of_the_mean_size": 1.7, "mean_absolute_difference_in_changes_between_members_as_percent_of_their_mean_size": 12.5}, "HISS against HSE06": {"on_each_member's_sign": {"disagree": 0}, "on_each_pair's_order": {"disagree": 0}, "mean_difference": 0.31, "mean_absolute_difference_as_percent_of_the_mean_size": 26.3, "mean_absolute_difference_in_changes_between_members_as_percent_of_their_mean_size": 12.5}, "r²SCAN against HSE06": {"on_each_member's_sign": {"disagree": 0}, "on_each_pair's_order": {"disagree": 0}, "mean_difference": -0.345, "mean_absolute_difference_as_percent_of_the_mean_size": 29.2, "mean_absolute_difference_in_changes_between_members_as_percent_of_their_mean_size": 21.9}}}, {"quantity": "the mean of the two charges' relaxation energies, in eV", "methods_and_checks": ["DFT, in supercells of 120 to 224 sites, with the screened hybrid HSE06, r²SCAN with 1/ε∞ of exact exchange (DD-r²SCAN), the middle-range hybrid HISS and plain r²SCAN. Each has its own band edges and its own curves, along the line between the two charges' minima. A small v is a vacancy. These missed their lab check: 20 in HSE06, mostly in GaN, were too large by 0.17 eV on average (53% of their mean), as an offset and not a factor, though changes within a host were good to 28%."], "members": [{"member": "(+2/+1)", "HSE06": 0.08, "DD-r²SCAN": 0.09, "HISS": 0.09, "r²SCAN": 0.08}, {"member": "(+1/0)", "note": "Its own record has further notes.", "HSE06": 0.2, "DD-r²SCAN": 0.18, "HISS": 0.24, "r²SCAN": 0.11}], "agreement": {"margin": 0.03, "all methods": {"on_each_member's_sign": {"disagree": 0}, "on_each_pair's_order": {"agree": 0, "disagree": 0}}, "DD-r²SCAN against HSE06": {"on_each_member's_sign": {"disagree": 0}, "on_each_pair's_order": {"disagree": 0}, "mean_difference": -0.005, "mean_absolute_difference_as_percent_of_the_mean_size": 10.7, "mean_absolute_difference_in_changes_between_members_as_percent_of_their_mean_size": 25.0}, "HISS against HSE06": {"on_each_member's_sign": {"disagree": 0}, "on_each_pair's_order": {"disagree": 0}, "mean_difference": 0.025, "mean_absolute_difference_as_percent_of_the_mean_size": 17.9, "mean_absolute_difference_in_changes_between_members_as_percent_of_their_mean_size": 25.0}, "r²SCAN against HSE06": {"on_each_member's_sign": {"disagree": 0}, "on_each_pair's_order": {"agree": 0, "disagree": 0}, "mean_difference": -0.045, "mean_absolute_difference_as_percent_of_the_mean_size": 32.1, "mean_absolute_difference_in_changes_between_members_as_percent_of_their_mean_size": 75.0}}}, {"quantity": "the classical barrier to capturing a hole, in eV, where the level is in the gap and the curves give one under 2.5", "methods_and_checks": ["DFT, in supercells of 120 to 224 sites, with the screened hybrid HSE06, r²SCAN with 1/ε∞ of exact exchange (DD-r²SCAN), the middle-range hybrid HISS and plain r²SCAN. Each has its own band edges and its own curves, along the line between the two charges' minima. A small v is a vacancy. These missed their lab check: half of 16 in HSE06 were 0.12 to 2.3 eV where the measured activation energy is under 0.09, so a high one doesn't show that the real capture is slow."], "members": [{"member": "(+2/+1)"}, {"member": "(+1/0)", "note": "Its own record has further notes. HSE06's, DD-r²SCAN's and r²SCAN's rest on an extended curve."}]}]}